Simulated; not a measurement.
{"formula": "In4As3P", "space_group": "P-43m", "property": "point defect", "of": {"defect": "O on P's site"}, "method": {"name": "HSE06 supercell at one k-point, with the atoms relaxed from where r²SCAN+rVV10 left them after a search in PBEsol, and corrected for its size, with r²SCAN+rVV10's changes of energy in a larger supercell of 96 atoms", "program": "VASP 6.6.1, with our DFT code for the band gap and the permittivities, and pydefect 0.10.1 for the correction", "known_error": "Twenty donors' levels were 0.13 eV from measured ones on average, but the eight deeper than 0.1 eV were 0.3 off and the worst 1.2; those tests had no larger supercell and no relaxation in the hybrid."}, "notes": ["Charges from +1 to −3 were calculated, in a supercell of 48 atoms whose images lie 10.4 Å apart. There, at one mean-value k-point, away from Γ, VASP relaxed 18 defect structures with PBEsol, and then, with r²SCAN+rVV10, the best at each charge that the defect held. A relaxation stops, often at its first step in the second functional, once it is predicted to gain under 4 meV more in the first or 8 meV in the second, and that gain is counted. One that runs out of steps may have up to 50 meV left. The size correction (after Kumagai and Oba) uses a static permittivity of 13.9, from our DFT code's perturbation theory with r²SCAN. That functional gives this crystal a direct gap of only 0.37 eV, so the permittivity is a rough one, from a coarse k-mesh that avoids the points of high symmetry.", "A shallow level's depth isn't the hybrid's own, since the model takes its mass and permittivity from the study in r²SCAN."], "caution": "Some of these results are doubtful; see the notes after them.", "values": {"host_band_gap_eV": 0.65, "stable_charges": [1, 0], "transition_levels": [{"charges": "+1/0", "above_valence_band_eV": 0.65, "below_conduction_band_eV": 0.0, "kind": "shallow donor"}]}, "structure": {"cell": {"a": 6.032}, "sites": [["In", "4e", 0.246, 0.246, 0.246], ["As", "3c", 0, 0.5, 0.5], ["P", "1a", 0, 0, 0]], "relaxed_in": "r²SCAN+rVV10", "starting_structure": "an ordered model of a disordered alloy, made by putting other elements into a structure from the Materials Project or the Crystallography Open Database and relaxing it with the learned potential PET-OMat"}, "ground_state": {"method": "r²SCAN+rVV10", "program": "our DFT code", "energy_above_hull_meV_per_atom": 3, "magnetic_order": "none"}, "notes_on_the_results": {"notes": ["VASP then relaxed the perfect cell and five of the defect's structures in HSE06, on the same lattice but without dispersion forces. The perfect cell's atoms hardly moved. The valence-band top is the perfect cell's highest level, moved by r²SCAN's step from its k-point to the true top, and the gap of 0.7 eV is HSE06's by our DFT code.", "With r²SCAN+rVV10, VASP also relaxed the states that are stable or nearly so in a larger supercell, of 96 atoms whose images lie 14.8 Å apart, and corrected them likewise. That changed their energies by 0.00 eV at +1 and −0.12 eV at 0. HSE06 wasn't run in that cell, and its energies at those charges are given the same changes.", "As the Fermi level rises through the gap, the defect's charge goes from +1 to 0. (+1/0) is shallow: no deeper state of its electron was found, and a hydrogen-like model with a calculated band mass of 0.056 free-electron masses binds it by under 0.01 eV. No negative state was found to be stable in the gap.", "Counting from the valence-band top, the study from r²SCAN+rVV10's energies, in the same gap, has (+1/0) shallow, under 0.01 eV from the conduction-band bottom by a hydrogen-like model.", "At a charge of +1, it has 4 In at 2.35 Å, where P had 4 In at 2.57 Å.", "The defect's own relaxation in HSE06 gained 0.01 eV at +1, 0.01 eV at 0, 0.01 eV at −1, 0.01 eV at −2 and 0.02 eV at −3.", "With so narrow a gap in r²SCAN the bands are far from parabolic, so the band mass is rough, and so is a shallow level's depth. Only the nearest neighbours are listed, so longer bonds may be left out.", "Another form of this crystal is 1 meV per atom lower, so this one may be unstable to a distortion that this supercell can't hold.", "The remaining notes are on the crystal's structure and ground state.", "In r²SCAN+rVV10, a gap as narrow as this crystal's is often half the real one, or less."]}, "run_times": {"this_property": ["Our DFT code, r²SCAN single point, 2 runs (8 atoms): 6 s (54 k-points) and 9 s (256 k-points) on 4 vCPUs (AMD EPYC).", "Our DFT code, r²SCAN single point with band energies, 4 runs (8 atoms, 5×5×5 k-mesh): from 6 s (bands at 2 k-points) to 11 s (bands at 4 k-points) on 4 vCPUs (AMD EPYC), summing to 37 s.", "Our DFT code, HSE06 single point with band energies (8 atoms, 5×5×5 k-mesh, bands at 2 k-points): 53 s on 16 vCPUs (AMD EPYC).", "Our DFT code, r²SCAN DFPT permittivity and Born charges with their ground state (8 atoms, 54 k-points): 2.2 min on 4 vCPUs (AMD EPYC).", "Our DFT code, r²SCAN DFPT Γ-point phonons with their ground state (8 atoms, 54 k-points): 11 min on 4 vCPUs (AMD EPYC).", "pydefect, finite-size charge corrections, 25 runs: 1 to 3 s each on 4 vCPUs, summing to 46 s.", "Its runs, timed or not, include those on the perfect crystal, and the semilocal search for the defect's structures."]}}